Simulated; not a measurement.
{"formula": "AgRuF7", "space_group": "P2_1/c", "property": "band gap and magnetic moments under pressure", "method": {"name": "r²SCAN+rVV10, from cells of slightly less and more volume with the shape and atoms relaxed, at 0 K", "program": "dft", "known_error": "In our tests of r²SCAN on nine mostly stiff crystals without moments, the gap's dE/d ln V was on average 1.0 eV from the measured one and its dE/dP 7 meV per GPa, though a soft crystal's error per GPa can be many times that, and those tests say nothing of a magnet's slopes."}, "notes": ["Its molecules, chains or layers are only weakly bound to one another, so the modulus, and any slope per GPa, is rough.", "The remaining notes are on the crystal's structure and ground state.", "A non-collinear magnetic order, of which none was calculated, may be lower.", "Without a U, the gap in r²SCAN+rVV10 of a compound with moments on an open d shell can be several times too narrow.", "r²SCAN+rVV10 can choose the wrong magnetic order, or give one to a crystal that really has none."], "caution": "Some of these results are doubtful; see the notes after them.", "structure": {"cell": {"a": 8.362, "b": 5.349, "c": 11.865, "beta": 112.99}, "sites": [["Ag", "4e", 0.1552, 0.1882, 0.2215], ["Ru", "4e", 0.2868, 0.6943, 0.0563], ["F", "4e", 0.0251, 0.6212, 0.7349], ["F", "4e", 0.0486, 0.7438, 0.4973], ["F", "4e", 0.2741, 0.5267, 0.1957], ["F", "4e", 0.2443, 0.1023, 0.4713], ["F", "4e", 0.3238, -0.0036, 0.1491], ["F", "4e", 0.3053, 0.6311, 0.4294], ["F", "4e", 0.4761, 0.1359, 0.3781]], "relaxed_in": "r²SCAN+rVV10", "starting_structure": "a measured one from the Crystallography Open Database"}, "values": {"gap_slope_with_pressure_meV_per_GPa": -4.6, "gap_slope_with_log_volume_eV": 0.11, "least_direct_gap_slope_with_log_volume_eV": 0.04, "log_moment_slope_with_log_volume": 0.01, "hydrostatic_bulk_modulus_GPa": 24.5}, "ground_state": {"method": "r²SCAN+rVV10", "program": "dft", "energy_above_hull_meV_per_atom": 0, "band_gap_eV": 0.84, "magnetic_order": "antiferromagnetic"}, "notes_on_the_results": {"notes": ["With 2% less and more volume (steps of 0.02 in ln V), and the shape and atoms relaxed, in the same magnetic order, the pressure changes by +0.53 and −0.45 GPa, which is a bulk modulus of 24.5 GPa. Each 1% of volume changes a by 0.24%, b by 0.49% and c by 0.20%, and the angles too.", "The r²SCAN+rVV10 gap changes by −3 meV when squeezed and by +1 meV when stretched, so dE/d ln V is 0.11 eV and dE/dP is −4.6 meV per GPa. The two sides differ, so that slope is rough.", "The least direct gap changes by 0 meV when squeezed and by +1 meV when stretched, so its dE/d ln V is 0.04 eV and its dE/dP is −1.7 meV per GPa.", "The integral of the spin density's size, which is 0.40 μB per atom, changes by −0.03% when squeezed and by +0.02% when stretched, so d ln m/d ln V is 0.01.", "A slope of under 1 eV in the volume is within the method's error, so even its sign is unsure.", "The remaining notes are on the crystal's structure and ground state.", "Its volume ends 6% smaller than in the measured structure from which it began. The calculation leaves out thermal and zero-point expansion.", "The ground state leaves out spin–orbit coupling, which is strong on Ru, and can change or remove the moments, and with them the order and any gap."]}, "run_times": {"this_property": ["r²SCAN+rVV10 relaxation in a fixed cell, 9 runs (36 atoms, 96 k-points, spin-polarised): from 2.1 min (1 step) to 5.6 min (6 steps) on 16 vCPUs (AMD EPYC), summing to 34 min.", "r²SCAN+rVV10 single point with band energies, 3 runs (36 atoms, 96 k-points, spin-polarised): from 92 s (bands at 32 k-points) to 1.9 min (bands at 54 k-points) on 16 vCPUs (AMD EPYC), summing to 5.1 min.", "Together these used 11 vCPU-hours."]}}